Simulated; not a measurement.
{"formula": "Ba2CrPuO6", "space_group": "Fm-3m", "property": "refractive index and optical absorption", "method": {"name": "r²SCAN+U by independent particles, moved to HSE06's gap, without excitons, local fields, phonons or spin–orbit coupling", "program": "dft", "known_error": "We have no test on magnets, and in our tests on 54 other crystals with direct gaps over 1.2 eV, it missed the refractive index measured below the gap by 3% on average."}, "notes": ["Spin–orbit coupling, which is left out, splits a partly filled f shell, and may change the gap and this spectrum markedly.", "The onsets share the error of HSE06's gap. We have no test on such magnets, and in our tests on four magnetic dioxides of actinides HSE06 missed the measured gap by 0.3 eV on average.", "The remaining notes are on the crystal's structure and ground state.", "A partly filled 5f shell has several states in r²SCAN, and a calculation can end in one that is up to 0.1 eV per atom above the lowest, with another gap and another ranking of the magnetic orders.", "r²SCAN puts the filled 5f levels of plutonium too high and the empty ones too low, so the real gap may be much wider than r²SCAN's, as it was by 1.5 to 2 eV in our tests of three dioxides.", "r²SCAN+U can choose the wrong magnetic order, or give one to a crystal that really has none."], "caution": "Some of these results are doubtful; see the notes after them.", "structure": {"cell": {"a": 8.288}, "sites": [["Ba", "8c", 0.25, 0.25, 0.25], ["Cr", "4a", 0, 0, 0], ["Pu", "4b", 0.5, 0.5, 0.5], ["O", "24e", 0.2429, 0, 0]], "relaxed_in": "r²SCAN+U (U = 1 eV on Cr)", "starting_structure": "a calculated one from the Open Quantum Materials Database"}, "values": {"refractive_index_at_long_wavelengths": 2.17, "electronic_permittivity": 4.73, "refractive_index_at_589_nm": 2.25, "abbe_number": null, "onset_of_direct_absorption_at_1_per_μm_eV": 3.45, "onset_above_band_gap_eV": 1.01, "onset_of_direct_absorption_at_10_per_μm_eV": 3.85, "direct_absorption_at_589_nm_per_μm": 0, "efficiency_of_an_ideal_solar_cell_0.5_μm_thick_by_direct_absorption_percent": 2.2}, "ground_state": {"method": "r²SCAN+U", "program": "dft", "energy_above_hull_meV_per_atom": 0, "magnetic_order": "ferrimagnetic"}, "notes_on_the_results": {"notes": ["Every transition is moved up by 1.69 eV, which makes the least direct gap 2.72 eV, as in HSE06. The band gap in HSE06 is 2.44 eV, and without a phonon or the flip of a spin nothing is absorbed between the two.", "The transition across r²SCAN+U's least direct gap, at L, is forbidden or nearly so: its Kane energy 2|p|²/m is under 0.01 eV. No transition at that point up to 3.0 eV higher has a mean Kane energy of 1 eV.", "Direct absorption that is under 1 per μm, but can still matter in a thick piece, begins at the least direct gap of 2.72 eV.", "Up to 10 eV, the mean ε₂, smoothed by 0.1 eV, has 5 peaks, of which the lowest in energy and the most prominent are 3.1 at 4.8 eV, 4.6 at 6.2 eV, 4.7 at 7.5 eV and 5.4 at 8.2 eV.", "The index rises by 0.0591 from 656 to 486 nm, for an Abbe number of 21.1, which doesn't count, since the crystal absorbs at or near those wavelengths.", "Sunlight (AM1.5G) offers 7.0 mA/cm² above the band gap of 2.44 eV, of which a film 500 nm thick on a mirror, with no reflection at its front, absorbs 1.1 by direct transitions. With only the radiative loss of a perfect absorber with that gap, a film's efficiency would be 2.2%. That is as uncertain as the absorption near the edge.", "The shift exceeds the gap that it corrects, so the strength of the absorption near the edge is uncertain. Where that absorption is strong, the index is uncertain too, even at long wavelengths. In a magnet one shift for all transitions is crude, and those within an ion's own shell, which colour many such crystals, are missing. With Pu, spin–orbit coupling could lower the edge by anything from almost nothing to about 1.2 eV, and no value from this spectrum is corrected for that. If p, d or f levels of Pu form a band edge, spin–orbit coupling mixes them, which can brighten a weak or forbidden transition, though not one that parity forbids. r²SCAN+U misplaces the f levels of Pu, so the transitions from or to them are unreliable.", "The remaining notes are on the crystal's structure and ground state.", "The ground state's moments on plutonium are the spins alone, without the orbital moments that spin–orbit coupling brings. The real moments on plutonium, and their order, may be quite different, or they may vanish."]}, "run_times": {"this_property": ["HSE06 single point with band energies, 2 runs (10 atoms, 4×4×4 k-mesh, bands at 1 k-point, spin-polarised): 47 to 48 s each on 16 vCPUs (AMD EPYC).", "PBEsol+U single point, 8 runs (10 atoms, 16 k-points, spin-polarised): 5 to 24 s each on 4 vCPUs (Intel Xeon), summing to 91 s.", "PBEsol+U search for the lowest filling of the orbitals (10 atoms, 16 k-points, spin-polarised, light settings): 42 s on 4 vCPUs (Intel Xeon).", "r²SCAN+U single point with independent-particle optics, 2 runs (10 atoms, 9×9×9 k-mesh, spin-polarised): 24 s (1 k-point for the optics, 41 empty bands) and 4.8 min (58 empty bands, k·p interpolation between the k-points) on 4 vCPUs (AMD EPYC).", "Together these used 55 vCPU-minutes."]}}